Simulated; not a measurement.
{"formula": "CoAsO4", "space_group": "C2/m", "property": "dielectric response", "method": {"name": "r²SCAN+U (U = 2.3 eV on Co) perturbation theory for the field, and r²SCAN+U+rVV10 (U = 2.3 eV on Co) finite displacements for the vibrations, at 0 K", "program": "dft", "known_error": "In our tests against measurements, in r²SCAN without a U, electronic permittivities under 5, in transition metals' compounds, were typically 10% off (4 crystals), and static ones under 20 were 4% off (85, mostly measured at room temperature)."}, "notes": ["The indices and the reflectance, at normal incidence, hold well below the gap and above the vibrations, and the polarisability is by Clausius and Mossotti's relation. A single permittivity is a mean over directions, and the single index and the reflectance follow from the mean electronic permittivity. The principal indices are listed lowest first, and the birefringence is their spread.", "Tensors have x along a and y in the plane of a and b, and a Born tensor is that of the atom at its site's listed position, with a row for each direction of the field. An element's sites are numbered in the structure's order.", "The listed frequencies are harmonic, at Γ and transverse, with each degenerate set given once. Stability away from Γ wasn't calculated.", "The remaining notes are on the crystal's structure and ground state.", "In a compound of low-spin Fe, Co or Ni without moments, the gap in r²SCAN+U+rVV10 can be too wide as well as too narrow."], "caution": "The crystal's structure or ground state is in some doubt; see the notes after the results.", "structure": {"cell": {"a": 10.242, "b": 2.823, "c": 4.839, "beta": 118.79}, "sites": [["Co", "2a", 0, 0, 0], ["As", "2d", 0, 0.5, 0.5], ["O", "4i", 0.1095, 0, 0.4505], ["O", "4i", 0.3972, 0, 0.0756]], "relaxed_in": "r²SCAN+U+rVV10 (U = 2.3 eV on Co)", "starting_structure": "a calculated one from the Alexandria database"}, "values": {"static_permittivity": 9.3, "electronic_permittivity": 4.68, "ionic_permittivity": 4.62, "refractive_index": 2.16, "principal_refractive_indices": [1.658, 2.36, 2.39], "birefringence": 0.731, "reflectance_below_the_gap": 0.135, "electronic_polarisability_Å3_per_formula_unit": 8.06, "static_permittivity_tensor": [[5.27, 0, -3.53], [0, 13.6, 0], [-3.53, 0, 9.06]], "electronic_permittivity_tensor": [[3.47, 0, -1.27], [0, 5.57, 0], [-1.27, 0, 5.0]], "born_charges_e": [{"site": "Co", "mean": 2.08, "tensor": [[1.23, 0, -0.85], [0, 2.91, 0], [-0.82, 0, 2.12]]}, {"site": "As", "mean": 4.31, "tensor": [[2.96, 0, -1.6], [0, 5.41, 0], [-1.72, 0, 4.57]]}, {"site": "O1", "mean": -1.69, "tensor": [[-1.07, 0, 0.73], [0, -2.02, 0], [0.52, 0, -1.98]]}, {"site": "O2", "mean": -1.51, "tensor": [[-1.03, 0, 0.49], [0, -2.14, 0], [0.75, 0, -1.37]]}], "infrared_active_frequencies_cm-1": [244, 248, 440, 488, 497, 585, 593, 678, 693], "permittivity_that_each_adds": [0.03, 1.39, 0.45, 1.29, 0.96, 0.02, 0.31, 0.07, 0.09], "other_optical_frequencies_cm-1": [451, 481, 554, 600, 619, 659], "highest_polar_longitudinal_frequency_cm-1": 737}, "ground_state": {"method": "r²SCAN+U+rVV10", "program": "dft", "energy_above_hull_meV_per_atom": 87, "magnetic_order": "none"}, "notes_on_the_results": {"notes": ["Light that passes straight through the layers has indices of 2.360 and 2.390, which differ by 0.029.", "For a field straight across the layers the static permittivity is 3.17. Of the 4.62 that the ions add to the mean permittivity, 1.39 comes from the vibration at 248 cm⁻¹ (kinetic energy 57% As, 31% Co and 12% O), 1.29 from that at 488 cm⁻¹ (68% O and 24% Co) and 0.96 from that at 497 cm⁻¹ (78% O and 17% Co). The polar vibrations' mean frequency, weighted by what each adds and taken over inverse squares, is 359 cm⁻¹.", "The lowest optical vibration's kinetic energy is 43% Co, 39% As and 18% O, and the highest one's 87% O and 10% As.", "The structure's symmetry forbids piezoelectricity.", "The remaining notes are on the crystal's structure and ground state.", "Another structure of this formula, one built by analogy with a form of RhAsO₄, in space group I4_1md, lies 68 meV per atom below the crystal."]}, "run_times": {"this_property": ["r²SCAN+U+rVV10 finite-difference Γ-point phonons with their ground state (6 atoms, 135 k-points): 18 s on 16 vCPUs (Intel Xeon).", "r²SCAN+U DFPT permittivity and Born charges with their ground state (6 atoms, 135 k-points, further k-points of its own for the field's response): 28 s on 4 vCPUs (Intel Xeon).", "Together these used 6.7 vCPU-minutes."]}}